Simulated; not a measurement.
{"reaction": "GeMe3(OEt) → GeMe3(OH) + C2H4", "what": "Loss of an alkene from OEt in ethoxytrimethylgermane, in the gas", "ligands": {"Me": "methyl", "OEt": "ethoxo", "OH": "hydroxo"}, "about": "Each species is calculated as one uncharged molecule in vacuum, in its lowest form found, whatever its form in a real solid, liquid or vapour. Molecules are chosen to fill series, and some have never been made.", "series": ["Loss of an alkene from OEt in MMe3(OEt), in the gas", "Loss of an alkene from X in GeMe3X, in the gas", "Loss of an alkene from OEt in Ge(OEt)Z3, in the gas"], "method": {"program": "The DFT code, in Gaussian basis sets, with all electrons and scalar relativity (X2C).", "structures": "Shapes, conformers and spins were searched with the learned potential OrbMol-v2. The lowest few of each spin were then relaxed in PBE0-D3(BJ), which also gave the harmonic vibrations. That used x2c-TZVPPall on C and H, and the energies' basis on other atoms.", "energies": "Single points on those structures, each with a search for lower electronic states, in x2c-TZVPPall (quadruple zeta from K on) with added diffuse functions, and with no counterpoise correction. Open shells are unrestricted, and so is a singlet where that lowers it. Each species has the spin that is lowest in ωB97M-V, which is the main method. ωB97M(2) is a double hybrid.", "CCSD(T)": "On restricted Hartree–Fock orbitals, in x2c-TZVPPall, plus MP2's change on going to x2c-QZVPPall with added diffuse functions. Hf to Hg instead have cc-pwCVTZ-PP and cc-pwCVQZ-PP, with core potentials. The valence is correlated, with any shells just under it, and the rest is frozen. It isn't extrapolated to a complete basis.", "thermal_terms": "An ideal gas at 1 bar, of rigid rotors with PBE0-D3(BJ)'s unscaled harmonic vibrations. The entropy of modes under about 100 cm⁻¹ is damped by Grimme's formula. Only one conformer counts, so entropies and free energies of floppy molecules are rough. All the methods share these terms, and the spin–orbit shift.", "charges_and_bond_orders": "Intrinsic charges and spin populations come from the DFT code's own form of intrinsic atomic orbitals, and bond orders are Wiberg–Mayer indices in similar orbitals.", "spin_orbit_coupling": "Only degenerate radicals' first-order lowering is counted, from their PBE0 orbitals, or for a free atom from the DFT code's built-in PBE atom."}, "check_against_measurements": "This kind of step is unchecked, as the check had no such case. On 16 measured enthalpies of reductive elimination (of H2, CH4, SiH4 or a halogen, mostly from groups 13 and 14), ωB97M-V is off by a mean of 11 kJ/mol (3.7%), and passes the marks that were set beforehand.", "check_of_the_search": "Of 139 random reactions that were searched again, with 2.5 times the effort and other random starts, 0 of 263 species and 2 of 32 saddles came out over 4 kJ/mol lower. The largest fall in a barrier was 41 kJ/mol (13%). The reaction enthalpies moved by a mean of 0.1 kJ/mol (0.04%). That leaves out 1 whose repeat hadn't ended.", "products_less_reactants": {"enthalpy_at_298_K_kJ_per_mol": {"ωB97M-V": 57.5, "PBE0-D3(BJ)": 69.5, "r²SCAN-D4": 63.5, "ωB97M(2)": 59.0, "CCSD(T)": 53.4}, "agreement": "The 5 values agree on its sign. They span 16 kJ/mol, or 28% of ωB97M-V's.", "its_parts_kJ_per_mol": {"ωB97M-V electronic energy": 69.0, "spin–orbit shift": 0.0, "PBE0-D3(BJ) zero-point energy": -14.8, "heating to 298 K": 3.2}, "PBE0-D3(BJ)_entropy_at_298_K_J_per_mol_K": 161, "ωB97M-V_Gibbs_energy_at_1_bar_kJ_per_mol": {"298 K": 9, "500 K": -26, "700 K": -61}, "D3(BJ)_dispersion's_part_of_PBE0's_value_kJ_per_mol": 8.8}, "barrier": {"path": "One step, in the reactant's spin, in which a hydrogen moves from the alkyl group's second carbon to the ligand's donor atom, whose bond to that group breaks. No other mechanism was searched, and one may be faster.", "search": "It's the lowest found in 24 tries with the learned potential OrbMol-v2, refined in PBE0-D3(BJ). Only the potential's own saddle, which lies close by, was followed downhill to both sides.", "check_against_measurements": "This kind of step is unchecked, as the check had no such case. A check on 9 measured activation energies (of β-hydride elimination from alkyls of B, Al and Ga, and of the decay of SiH4, Si2H6 and GeH4) missed its marks, as only 5 gave a saddle in PBE0. With ωB97M-V added for such saddles, 9 of the same cases give one, and ωB97M-V is off by a mean of 10 kJ/mol (6.3%), and most on Si2H6, whose saddle lies under its products. Its changes between like molecules are 83% off, and too few are clear for a verdict.", "from_the_separate_reactants_to_the_saddle_without_tunnelling": {"enthalpy_at_298_K_kJ_per_mol": {"ωB97M-V": 262.9, "PBE0-D3(BJ)": 258.5, "r²SCAN-D4": 247.9, "ωB97M(2)": 264.7, "CCSD(T)": 266.1}, "agreement": "The 5 values agree on its sign. They span 18 kJ/mol, or 7% of ωB97M-V's.", "its_parts_kJ_per_mol": {"ωB97M-V electronic energy": 283.2, "spin–orbit shift": 0.0, "PBE0-D3(BJ) zero-point energy": -20.3, "heating to 298 K": 0.0}, "PBE0-D3(BJ)_entropy_at_298_K_J_per_mol_K": 5, "ωB97M-V_Gibbs_energy_at_1_bar_kJ_per_mol": {"298 K": 261, "500 K": 260, "700 K": 258}, "D3(BJ)_dispersion's_part_of_PBE0's_value_kJ_per_mol": -1.3}, "saddle_in_PBE0-D3(BJ)": {"imaginary_wavenumber_cm⁻¹": 1751, "breaking": [{"bond": "C–H", "length_Å": 1.504, "order": 0.35}, {"bond": "O–C", "length_Å": 1.748, "order": 0.57}], "forming": [{"bond": "O–H", "length_Å": 1.176, "order": 0.45}], "moving_hydrogen's_intrinsic_charge_e": 0.34, "centre's_intrinsic_charge_e": 1.19, "atoms_Å": "Ge 0.000 0.000 0.000; C -0.668 -1.249 1.333; H -1.330 -1.980 0.865; H 0.154 -1.786 1.808; H -1.225 -0.715 2.103; C 1.134 -0.877 -1.309; H 1.950 -1.402 -0.812; H 1.556 -0.139 -1.991; H 0.557 -1.600 -1.887; C -1.428 1.035 -0.805; H -1.986 1.564 -0.032; H -1.015 1.764 -1.501; H -2.114 0.380 -1.345; C 1.771 1.557 3.083; C 2.315 0.809 2.003; O 1.057 1.207 0.856; H 0.841 1.686 1.908; H 1.325 1.010 3.906; H 2.246 2.495 3.343; H 3.165 1.190 1.449; H 2.261 -0.276 2.019"}}, "rates": {"method": "Transition-state theory for this one path, with no tunnelling or recrossing. It's capped where the step or its reverse would outrun the collisions of hard spheres 5 Å across. It's the forward rate alone, in the high-pressure limit, so a small molecule at a reactor's pressure can be far slower, and a surface far faster. The rates aren't checked against measurements, and an error of 10 kJ/mol changes one 8-fold at 300 °C. The methods share their entropies, whose error can be tenfold too, and isn't in the spread.", "200 °C": {"log10_of_the_rate_per_s": {"ωB97M-V": -15.7, "PBE0-D3(BJ)": -15.2, "r²SCAN-D4": -14.1, "ωB97M(2)": -15.9, "CCSD(T)": -16.1}, "spread_across_methods_in_powers_of_ten": 2.0, "in_ωB97M-V": {"set_by": "the saddle", "ΔH_kJ_per_mol": 264, "log10_of_the_prefactor_of_exp(−ΔH/RT)_per_s": 13.4}}, "300 °C": {"log10_of_the_rate_per_s": {"ωB97M-V": -10.5, "PBE0-D3(BJ)": -10.1, "r²SCAN-D4": -9.2, "ωB97M(2)": -10.7, "CCSD(T)": -10.8}, "spread_across_methods_in_powers_of_ten": 1.7, "in_ωB97M-V": {"set_by": "the saddle", "ΔH_kJ_per_mol": 264, "log10_of_the_prefactor_of_exp(−ΔH/RT)_per_s": 13.5}}, "400 °C": {"log10_of_the_rate_per_s": {"ωB97M-V": -6.9, "PBE0-D3(BJ)": -6.6, "r²SCAN-D4": -5.7, "ωB97M(2)": -7.0, "CCSD(T)": -7.1}, "spread_across_methods_in_powers_of_ten": 1.4, "in_ωB97M-V": {"set_by": "the saddle", "ΔH_kJ_per_mol": 264, "log10_of_the_prefactor_of_exp(−ΔH/RT)_per_s": 13.6}}}, "species": [{"species": "GeMe3(OEt)", "name": "ethoxytrimethylgermane", "formula": "C5H14GeO", "spin": "singlet", "starts_relaxed": {"by the learned potential": 32, "by DFT, until clearly higher": 3}, "in_PBE0-D3(BJ)": {"bonds_to_the_centre": [{"ligand": "Me", "count": 2, "distances_Å": {"Ge–C": 1.946}, "bond_order": 0.88, "relaxed_force_constant_N_per_m": 258, "ligand's_intrinsic_charge_e": -0.26}, {"ligand": "Me", "count": 1, "distances_Å": {"Ge–C": 1.935}, "bond_order": 0.91, "relaxed_force_constant_N_per_m": 272, "ligand's_intrinsic_charge_e": -0.24}, {"ligand": "OEt", "count": 1, "distances_Å": {"Ge–O": 1.792}, "bond_order": 0.75, "relaxed_force_constant_N_per_m": 350, "ligand's_intrinsic_charge_e": -0.46}], "angles_degrees": {"C–Ge–C": [111, 113], "C–Ge–O": [103, 108]}, "centre's_charge_e": {"intrinsic": 1.22, "Bader": 1.82}, "dipole_moment_D": 1.49, "highest_filled_level_eV": -7.17, "orbital_gap_eV": 6.88, "zero_point_energy_kJ_per_mol": 472.5, "entropy_at_298_K_J_per_mol_K": 449, "strongest_harmonic_infrared_bands_[cm⁻¹,km/mol]": [[676, 61], [837, 165], [1112, 65], [1147, 142], [2969, 56]], "atoms_Å": "Ge 0.000 0.000 0.000; C -0.677 -1.006 1.523; H -1.300 -1.832 1.178; H 0.143 -1.418 2.112; H -1.278 -0.358 2.162; C 1.200 -1.086 -1.081; H 2.002 -1.504 -0.472; H 1.640 -0.481 -1.873; H 0.652 -1.912 -1.537; C -1.413 0.811 -1.044; H -2.018 1.458 -0.409; H -0.984 1.411 -1.846; H -2.056 0.046 -1.481; C 2.638 2.533 1.811; C 2.041 1.200 1.427; O 0.914 1.413 0.614; H 2.936 3.087 0.919; H 1.908 3.134 2.356; H 3.517 2.395 2.444; H 2.796 0.598 0.901; H 1.768 0.645 2.337"}}, {"species": "GeMe3(OH)", "name": "hydroxytrimethylgermane", "formula": "C3H10GeO", "spin": "singlet", "starts_relaxed": {"by the learned potential": 24, "by DFT, until clearly higher": 2}, "in_PBE0-D3(BJ)": {"bonds_to_the_centre": [{"ligand": "Me", "count": 1, "distances_Å": {"Ge–C": 1.935}, "bond_order": 0.91, "relaxed_force_constant_N_per_m": 272, "ligand's_intrinsic_charge_e": -0.24}, {"ligand": "Me", "count": 2, "distances_Å": {"Ge–C": 1.946}, "bond_order": 0.88, "relaxed_force_constant_N_per_m": 259, "ligand's_intrinsic_charge_e": -0.26}, {"ligand": "OH", "count": 1, "distances_Å": {"Ge–O": 1.794}, "bond_order": 0.78, "relaxed_force_constant_N_per_m": 353, "ligand's_intrinsic_charge_e": -0.46}], "angles_degrees": {"C–Ge–C": [111, 113], "C–Ge–O": [103, 109]}, "centre's_charge_e": {"intrinsic": 1.23, "Bader": 1.83}, "dipole_moment_D": 1.8, "highest_filled_level_eV": -7.71, "orbital_gap_eV": 7.34, "zero_point_energy_kJ_per_mol": 323.6, "entropy_at_298_K_J_per_mol_K": 391, "strongest_harmonic_infrared_bands_[cm⁻¹,km/mol]": [[146, 49], [673, 97], [752, 46], [840, 117], [915, 95]], "atoms_Å": "Ge 0.000 0.000 0.000; C 0.265 0.052 1.916; H -0.623 -0.327 2.423; H 1.116 -0.571 2.190; H 0.453 1.073 2.252; C 1.582 0.554 -0.989; H 1.819 1.598 -0.776; H 1.417 0.453 -2.063; H 2.435 -0.063 -0.708; C -1.564 1.010 -0.565; H -2.453 0.641 -0.053; H -1.439 2.069 -0.331; H -1.716 0.913 -1.641; O -0.295 -1.741 -0.317; H -0.448 -1.933 -1.242"}}, {"species": "C2H4", "name": "ethylene", "formula": "C2H4", "smiles": "C=C", "spin": "singlet"}], "run_times": ["search over shapes, conformers and spins, with the learned potential OrbMol-v2, 3 runs (6 to 21 atoms): 14 to 122 s each on 4 vCPUs (AMD EPYC).", "PBE0-D3(BJ) relaxations and vibrations, in the DFT code (21 atoms): 185 s on 8 vCPUs (AMD EPYC).", "single points in four functionals, with PBE0's charges and bond orders, in the DFT code, 2 runs (21 atoms): 89 to 104 s each on 8 vCPUs (AMD EPYC).", "PBE0-D3(BJ) relaxations and vibrations, in the DFT code, 2 runs (6 to 15 atoms): 10 to 129 s each on 4 vCPUs (AMD EPYC).", "single points in four functionals, with PBE0's charges and bond orders, in the DFT code, 2 runs (6 to 15 atoms): 17 to 105 s each on 4 vCPUs (AMD EPYC).", "CCSD(T) in a triple-zeta basis, and MP2 in a quadruple-zeta one, in the DFT code, 3 runs (15 to 21 atoms): 53 to 521 s each on 16 vCPUs (AMD EPYC).", "CCSD(T) in a triple-zeta basis, and MP2 in a quadruple-zeta one, in the DFT code (6 atoms): 5 s on 4 vCPUs (AMD EPYC).", "search for the saddle point, with the learned potential OrbMol-v2 (21 atoms): 417 s on 4 vCPUs (AMD EPYC).", "PBE0-D3(BJ) saddle search and vibrations, in the DFT code (21 atoms): 164 s on 8 vCPUs (AMD EPYC)."]}